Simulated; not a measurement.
{"formula": "La4IrGa3", "space_group": "Pmm2", "property": "electric field gradients and quadrupole couplings", "method": {"name": "r²SCAN", "program": "dft", "known_error": "These runs use's own PAW data, which differ from the ground state's."}, "notes": ["The gradients are for atoms at rest. Vzz is the tensor's principal value of largest size. A coupling is the size of eQVzz/h, for the isotope's tabulated quadrupole moment Q (Stone, IAEA, INDC(NDS)-0833, 2021). A site's number counts its element's sites in the structure's order.", "Spin–orbit coupling is left out, which can move the gradients at and beside Ir. In our tests it moved some heavy elements' by next to nothing, and Bi's in Bi₂Se₃ by over half."], "caution": "Some of these results are doubtful; see the notes after them.", "structure": {"cell": {"a": 4.343, "b": 4.503, "c": 10.975}, "sites": [["La", "1a", 0, 0, 0], ["La", "1b", 0, 0.5, 0.4714], ["La", "1c", 0.5, 0, 0.7018], ["La", "1d", 0.5, 0.5, 0.2045], ["Ir", "1a", 0, 0, 0.2685], ["Ga", "1b", 0, 0.5, 0.7746], ["Ga", "1c", 0.5, 0, 0.4044], ["Ga", "1d", 0.5, 0.5, 0.9139]], "relaxed_in": "r²SCAN", "starting_structure": "a calculated one from the Alexandria database"}, "values": {"sites": {"La1": {"Vzz_1e21_V_per_m2": -5.61, "asymmetry": 0.95, "isotope": "139La", "quadrupole_coupling_size_MHz": 28.0, "highest_NQR_line_MHz": 5.4}, "La2": {"Vzz_1e21_V_per_m2": 5.86, "asymmetry": 0.42, "isotope": "139La", "quadrupole_coupling_size_MHz": 29.2, "highest_NQR_line_MHz": 6.15}, "La3": {"Vzz_1e21_V_per_m2": 3.96, "asymmetry": 0.44, "isotope": "139La", "quadrupole_coupling_size_MHz": 19.7, "highest_NQR_line_MHz": 4.14}, "La4": {"Vzz_1e21_V_per_m2": -9.71, "asymmetry": 0.65, "isotope": "139La", "quadrupole_coupling_size_MHz": 48.4, "highest_NQR_line_MHz": 9.9}, "Ir": {"Vzz_1e21_V_per_m2": -25.9, "asymmetry": 0.07, "Vzz_axis": "along a", "isotope": "191Ir", "quadrupole_coupling_size_MHz": 511, "highest_NQR_line_MHz": 256}, "Ga1": {"Vzz_1e21_V_per_m2": -1.83, "asymmetry": 0.32, "isotope": "69Ga", "quadrupole_coupling_size_MHz": 7.58, "highest_NQR_line_MHz": 3.86}, "Ga2": {"Vzz_1e21_V_per_m2": -0.15, "asymmetry": 0.44, "isotope": "69Ga", "quadrupole_coupling_size_MHz": 0.63, "highest_NQR_line_MHz": 0.325}, "Ga3": {"Vzz_1e21_V_per_m2": 3.05, "asymmetry": 0.29, "isotope": "69Ga", "quadrupole_coupling_size_MHz": 12.6, "highest_NQR_line_MHz": 6.39}}}, "ground_state": {"method": "r²SCAN", "program": "dft", "energy_above_hull_meV_per_atom": 37, "magnetic_order": "none"}, "notes_on_the_results": {"notes": ["By Löwdin's projections in the DFT code, Ir's d orbitals hold 8.10 electrons, and dxy + dx²−y² − (dxz + dyz)/2 − dz² is +0.05, with z along the axis of Vzz. These counts move charge from anions to cations, so they compare only between sites with like neighbours, and to about 0.03 electron. A positive imbalance makes Vzz more positive, but uneven p orbitals, which aren't counted, often outweigh it.", "The gradient at Ir is less sure than the known error says.", "At La1, La2, La3, La4, Ga1, Ga2 and Ga3, a coarser mesh of k-points may change the gradient by up to a quarter, or by 0.04 × 10²¹ V/m² where it is small.", "Where the asymmetry is near 1, Vzz's sign and axis say little."]}, "run_times": {"this_property": ["r²SCAN single point with electric field gradients (8 atoms, 1,820 k-points): 5.5 min on 4 vCPUs (Intel Xeon).", "r²SCAN single point with electric field gradients on a coarser k-mesh as a check (8 atoms, 880 k-points): 69 s on 4 vCPUs (Intel Xeon).", "r²SCAN single point (8 atoms, 432 k-points): 55 s on 4 vCPUs (AMD EPYC).", "Together these used 30 vCPU-minutes."]}}